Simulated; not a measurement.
{"formula": "Sc0.5Mg0.5Pd3", "space_group": "Pm-3m", "property": "random alloy", "of": {"alloy": "Sc1-xMgxPd3", "x": 0.5}, "method": {"name": "r²SCAN on a special quasirandom cell of 64 atoms, at 0 K and without the entropy of mixing", "program": "The DFT code, and icet 4.0 for the arrangement", "known_error": "We have no test on such alloys, and in our tests on eight alloys of two metals, the mixing energy missed the measured or fitted one by 17 meV per atom on average, and by 48 in Cu–Au."}, "notes": ["Neither end member was found to have moments, and the cell was calculated without spin.", "The distances are means over each shared site's 12 nearest atoms."], "structure": {"cell": {"a": 3.954}, "sites": [[{"Sc": 0.5, "Mg": 0.5}, "1a", 0, 0, 0], ["Pd", "3c", 0, 0.5, 0.5]], "relaxed_in": "r²SCAN", "starting_structure": "one between the relaxed ScPd3 and MgPd3, both begun in the structure of ScPd3, which is a measured one from the Crystallography Open Database"}, "values": {"mixing_energy_meV_per_atom": -1.2, "interaction_parameter_eV_per_shared_site": -0.02, "formation_energy_eV_per_atom": -0.666, "density_g_per_cm3": 9.51, "volume_Å3_per_atom": 15.46, "volume_above_vegards_law_percent": 0.1, "mean_nearest_neighbour_distances_Å": {"Sc–Pd": 2.8, "Mg–Pd": 2.79}}, "ground_state": {"method": "r²SCAN", "program": "dft", "energy_above_hull_meV_per_atom": 3}, "notes_on_the_results": {"notes": ["Among measured and predicted phases the hull is of MgPd3 (I4/mmm) and ScPd3 (Pm-3m), and lies 4 meV per atom below the end members in this structure, from which the mixing energy is taken.", "The mixing energy takes the end members on the cell's own k-points, and would be −1.2 meV per atom with them on their usual meshes. In our tests on small cells of metals, the k-points left errors of up to 4 meV per atom in the mixing energy.", "The structure is the supercell's average, in ScPd3's symmetry, and the atoms lie up to 0.02 Å from its sites. A learned potential took the relaxation's first steps, and DFT finished it.", "The formation energy is relative to hcp Mg, hcp Sc (ferromagnetic in r²SCAN, unlike the real metal; the moments lower that metal by about 40 meV per Sc atom) and fcc Pd (ferromagnetic in r²SCAN, unlike the real metal; the moments lower that metal by about 10 meV per Pd atom).", "Another structure of this formula, one from Alexandria in space group P4/mmm, lies 3 meV per atom above the crystal, which counts as a tie, and has nearly the same volume."]}, "run_times": {"this_property": ["r²SCAN single point, 4 runs (4 atoms): from 5 s (128 k-points, spin-polarised) to 9 s (500 k-points, spin-polarised, light settings) on 4 vCPUs (AMD EPYC), summing to 24 s.", "r²SCAN relaxation, 2 runs (4 atoms): 7 s (686 k-points, 4 steps) and 13 s (3,456 k-points, 5 steps) on 4 vCPUs (AMD EPYC).", "r²SCAN single point with band energies (4 atoms, 686 k-points, bands at 140 k-points): 8 s on 4 vCPUs (AMD EPYC).", "The learned potential PET-MAD, first guess at the structure, which DFT may not use (4 atoms): 17 s on 4 vCPUs (AMD EPYC).", "r²SCAN single point, 13 runs: from 4 s (4 atoms, 500 k-points, spin-polarised, light settings) to 18 s (8 atoms, 432 k-points, spin-polarised, light settings) on 4 vCPUs, summing to 1.8 min.", "r²SCAN single point (64 atoms, 5×5×5 k-mesh): 3.9 min on 16 vCPUs (AMD EPYC).", "r²SCAN relaxation, 3 runs (4 atoms, 4 steps): from 11 s (686 k-points, spin-polarised) to 17 s (3,456 k-points) on 4 vCPUs (AMD EPYC), summing to 39 s.", "r²SCAN relaxation (64 atoms, 48 k-points, 5 steps): 4.9 min on 16 vCPUs (AMD EPYC).", "r²SCAN single point with band energies (4 atoms, 686 k-points, bands at 140 k-points): 9 s on 4 vCPUs (AMD EPYC).", "The learned potential PET-MAD, relaxations of the shaken end members, with the choice of their supercell (64 atoms): 52 s on 4 vCPUs (AMD EPYC).", "icet and the learned potential PET-MAD, search for a special quasirandom structure, and its relaxation to start DFT from (64 atoms): 37 s on 4 vCPUs (AMD EPYC).", "Together these used 2.7 vCPU-hours.", "Its runs, timed or not, include those on its pure end members."]}}